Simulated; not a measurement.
{"formula": "Cu5Zn7", "space_group": "C2/m", "property": "electric field gradients and quadrupole couplings", "method": {"name": "r²SCAN", "program": "dft", "known_error": "In our tests on 74 crystals, 83 quadrupole couplings of various elements lay typically 10% from the measured ones, and within 25% four times in five, though small ones can be far off."}, "notes": ["The gradients are for atoms at rest. Vzz is the tensor's principal value of largest size. A coupling is the size of eQVzz/h, for the isotope's tabulated quadrupole moment Q (Stone, IAEA, INDC(NDS)-0833, 2021). A site's number counts its element's sites in the structure's order."], "caution": "Some of these results are doubtful; see the notes after them.", "structure": {"cell": {"a": 13.409, "b": 2.676, "c": 9.659, "beta": 118.36}, "sites": [["Cu", "2a", 0, 0, 0], ["Cu", "4i", 0.1665, 0, 0.4995], ["Cu", "4i", 0.3038, 0, 0.2544], ["Zn", "2d", 0, 0.5, 0.5], ["Zn", "4i", 0.0338, 0, 0.7527], ["Zn", "4i", 0.3319, 0, 0.9926], ["Zn", "4i", 0.3601, 0, 0.7432]], "relaxed_in": "r²SCAN", "starting_structure": "a calculated one from the Alexandria database"}, "values": {"sites": {"Cu1": {"Vzz_1e21_V_per_m2": -1.3, "asymmetry": 0.51, "Vzz_axis": "along b (towards a neighbouring Cu)", "isotope": "63Cu", "quadrupole_coupling_size_MHz": 6.94, "highest_NQR_line_MHz": 3.61}, "Cu2": {"Vzz_1e21_V_per_m2": -0.9, "asymmetry": 0.43, "Vzz_axis": "along b (towards a neighbouring Cu)", "isotope": "63Cu", "quadrupole_coupling_size_MHz": 4.76, "highest_NQR_line_MHz": 2.45}, "Cu3": {"Vzz_1e21_V_per_m2": 1.43, "asymmetry": 0.67, "Vzz_axis": "at 36° to its shortest bond (to Zn)", "isotope": "63Cu", "quadrupole_coupling_size_MHz": 7.61, "highest_NQR_line_MHz": 4.08}, "Zn1": {"Vzz_1e21_V_per_m2": -2.57, "asymmetry": 0.33, "isotope": "67Zn", "quadrupole_coupling_size_MHz": 7.57, "highest_NQR_line_MHz": 2.22}, "Zn2": {"Vzz_1e21_V_per_m2": -1.06, "asymmetry": 0.99, "isotope": "67Zn", "quadrupole_coupling_size_MHz": 3.12, "highest_NQR_line_MHz": 0.828}, "Zn3": {"Vzz_1e21_V_per_m2": null}, "Zn4": {"Vzz_1e21_V_per_m2": -1.08, "asymmetry": 0.36, "isotope": "67Zn", "quadrupole_coupling_size_MHz": 3.2, "highest_NQR_line_MHz": 0.936}}}, "ground_state": {"method": "r²SCAN", "program": "dft", "energy_above_hull_meV_per_atom": 48, "magnetic_order": "none"}, "notes_on_the_results": {"notes": ["In 10²¹ V/m², Vzz comes out as +0.36 (asymmetry 0.77) at Zn3. That isn't given as a value, since it changes much with the k-points.", "At Cu1, a coarser mesh of k-points changes the gradient by 9%.", "At Cu2, a coarser mesh of k-points changes the gradient by 13%.", "At Cu3, a coarser mesh of k-points changes the gradient by 7%.", "By Löwdin's projections, Cu1's d orbitals hold 9.82 electrons, and dxy + dx²−y² − (dxz + dyz)/2 − dz² is −0.01, with z along the axis of Vzz; Cu2's d orbitals hold 9.82 electrons, and dxy + dx²−y² − (dxz + dyz)/2 − dz² is −0.01, with z along the axis of Vzz; Cu3's d orbitals hold 9.82 electrons, and dxy + dx²−y² − (dxz + dyz)/2 − dz² is +0.01, with z along the axis of Vzz. These counts move charge from anions to cations, so they compare only between sites with like neighbours, and to about 0.03 electron. A positive imbalance makes Vzz more positive, but uneven p orbitals, which aren't counted, often outweigh it.", "At Zn1, Zn2 and Zn4, a coarser mesh of k-points may change the gradient by up to a quarter, or by 0.04 × 10²¹ V/m² where it is small.", "Where the asymmetry is near 1, Vzz's sign and axis say little."]}, "run_times": {"this_property": ["r²SCAN single point with electric field gradients, 2 runs (12 atoms): 13 s (576 k-points) and 28 s (1,344 k-points) on 16 vCPUs (AMD EPYC).", "r²SCAN single point (12 atoms, 576 k-points): 27 s on 16 vCPUs (AMD EPYC).", "Together these used 18 vCPU-minutes."]}}